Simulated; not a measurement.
{"material": "amorphous Sb₂₅Te₇₅", "nominal_atomic_percent": {"Sb": 25.0, "Te": 75.0}, "how_its_cells_were_made": "A learned potential (a NEP) cooled 6 melts of about 100 atoms (starting temperature 1200 K) at 0.7 to 2.1 K/ps, under 0.3 GPa, and another, PET-MAD, annealed them. VASP, in r²SCAN+rVV10 without spin, then relaxed each glass's atoms and volume at 0 K. The melts were cooled under a load, which was chosen to bring six trial glasses near their measured densities. So fast a quench leaves more disorder than a real glass has, and the composition may really crystallise or unmix.", "cells": 6, "density": {"method": "The volume that VASP's r²SCAN+rVV10 gave after the learned potential's quench.", "known_error": "It was about 4% under the measured density in 32 chalcogenide glasses and films.", "g_per_cm3": 5.91}, "thermal_conductivity": {"method": "Calculated by the harmonic theory of Allen and Feldman, in r²SCAN+rVV10 without spin, by our plane-wave PAW DFT code. That relaxed each cell's atoms again at its volume, to 0.003 eV/Å, and found its force constants by perturbation theory, at 300 eV and Γ. They were interpolated to 4×4×4 wavevectors. The long-ranged forces of the Born charges are left out in every cell, where the filled and empty levels at that k-point, which may be a defect's, lie within 0.5 eV, and the levels there are smeared by 0.05 eV. A mode's diffusivity sums its couplings to the others by the heat flux, and we gave that sum's delta function a Gaussian's standard deviation of 0.24 to 0.27 meV, which is four spacings of the lower half of the modes. The modes have Bose–Einstein statistics, and the structure is frozen at every temperature. Anharmonicity, the long free paths of sound waves, any electrons' heat and a film's interfaces are left out.", "known_error": "It usually reads low, and it failed its check on changes. For about 35 chalcogenide glasses and films at room temperature, it gave a median of about 0.75 of the measured value, and 0.6 to 1.15 for eight in ten. Most bulk selenides read about 0.7, as did Ge₂Sb₂Te₅, the best-measured film, while one laboratory's films and two Te-rich glasses mostly read high. It followed the changes among bulk Ge–Ga–Se glasses, but among like tellurides it did worse than assuming none. Other temperatures are unchecked, and many such glasses soften or crystallise below 600 K.", "numerical_tests": "In tests on about ten chalcogenide cells, another k-point moved the value at 300 K by up to 4%, and the recommended 500 eV by about 1% at most. Leaving out the Born charges' forces lowered it by 2 to 6%. VASP's force constants, with our own sum, gave 7% more in one cell. Twice the atoms moved GeSe₂'s by −1 ± 3%.", "cautions": ["Some of these results are doubtful; see the notes after them."], "at_300_k_w_per_m_k": 0.165, "its_standard_error_over_the_cells": 0.006, "by_cell_at_300_k_w_per_m_k": {"1": 0.169, "2": 0.191, "3": 0.157, "4": 0.156, "5": 0.154, "6": 0.162}, "thermal_diffusivity_at_300_k_mm2_per_s": 0.144, "by_temperature_w_per_m_k": {"100 K": 0.155, "150 K": 0.161, "200 K": 0.163, "250 K": 0.164, "300 K": 0.165, "400 K": 0.165, "500 K": 0.166, "600 K": 0.166}, "notes_on_the_results": {"cautions": ["In cells 2, 5 and 6, some interpolated modes away from Γ are imaginary, and are left out.", "In cell 2, halving or doubling the Gaussian changes the value at 300 K by 17%.", "In cell 2, halving or doubling the Gaussian changes the value at 100 K by 18%."]}}, "minimum_thermal_conductivity": {"method": "Cahill and Pohl's formula, for comparison, with the speeds of sound from Voigt's averages of VASP's r²SCAN+rVV10 elastic constants. For those a learned potential proposed how the ions follow a strain.", "known_error": "It reads high. For about 35 chalcogenides, the value at 300 K was a median 1.3 times the measured one, and 1.1 to 2.1 for eight in ten. Such cells' Young's moduli average about 14% under the measured ones, so the speeds are probably a little low.", "longitudinal_and_transverse_speeds_km_per_s": [2.22, 1.16], "at_300_k_w_per_m_k": 0.23, "at_high_temperature_w_per_m_k": 0.23}, "thermodynamics": {"method": "Our harmonic sums over the same r²SCAN+rVV10 modes of our DFT code, at constant volume.", "known_error": "They weren't checked against measurements. They leave out anharmonicity, expansion, the glass transition and the configurational entropy.", "heat_capacity_j_per_g_k": {"100 K": 0.17, "150 K": 0.184, "200 K": 0.19, "250 K": 0.192, "300 K": 0.194, "400 K": 0.196, "500 K": 0.196, "600 K": 0.197}, "vibrational_entropy_at_300_k_j_per_k_and_mole_of_atoms": 51.5, "zero_point_energy_mev_per_atom": 16.1}, "vibrations": {"method": "Our sums over the same harmonic r²SCAN+rVV10 modes and Allen–Feldman diffusivities of our DFT code, with the cells pooled. A participation ratio is 1 where all atoms share a mode's energy equally.", "known_error": "They weren't checked against measurements. In four cells of various glasses, VASP's wavenumbers agreed within about 5 cm⁻¹ (root mean square). So small a cell describes the lowest band poorly, and overstates a localised mode's participation ratio.", "columns": ["per cent of the modes", "their mean diffusivity in mm²/s", "per cent of the conductivity at 300 K", "their mean participation ratio at Γ"], "by_wavenumber_per_cm": {"0 to 20": [4.1, 0.517, 14.9, 0.46], "20 to 40": [13.7, 0.27, 26.1, 0.52], "40 to 60": [17.6, 0.193, 24.0, 0.51], "60 to 80": [16.2, 0.135, 15.4, 0.44], "80 to 100": [11.2, 0.083, 6.5, 0.29], "100 to 120": [8.2, 0.067, 3.8, 0.22], "120 to 140": [10.4, 0.068, 4.8, 0.28], "140 to 160": [11.5, 0.044, 3.4, 0.23], "160 to 180": [7.2, 0.021, 1.0, 0.13]}}, "notes_on_the_results": {"remarks": ["3 of the 6 melts showed Bragg peaks at first, and ended amorphous only when cooled again, faster."]}, "run_times": ["r²SCAN+rVV10 relaxation, perturbation theory and Allen–Feldman sums in our DFT code, 6 runs (97 to 103 atoms): 2,943 to 4,064 s each on 16 vCPUs (AMD EPYC)."]}